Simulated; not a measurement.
{"formula": "Rb2CrSnF6", "space_group": "C2/m", "property": "magnetic ground state among collinear orders", "method": {"name": "r²SCAN+U (U = 1 eV on Cr)", "program": "dft", "known_error": "On oxides and halides with a U in our tests, it told rightly whether a magnet has a net moment or is an antiferromagnet in 158 of 184, missed measured ordered moments by 0.3 μB on average, and gave an order to 10 of 11 that really have none. Its competing phases and elements may have used any of our builds. Put on one zero, their energies agreed within 0.13 meV per atom in nine of ten, but about one magnetic run in fifty ended in another state."}, "notes": ["The moments are spins alone, and a site's is that within a sphere whose radius is about 0.4 of its atom's shortest bond.", "The values with spin–orbit coupling rest on a further run, with no atom moved and the spins started along c. All the others leave it out.", "In our tests on five chlorides and bromides, the gap in r²SCAN with a U was up to 1.5 eV too narrow. We have tested no fluoride, whose gap may be several eV too narrow."], "caution": "Some of these results are doubtful; see the notes after them.", "structure": {"cell": {"a": 11.065, "b": 6.097, "c": 6.206, "beta": 122.59}, "sites": [["Rb", "4i", 0.2538, 0, 0.7614], ["Cr", "2a", 0, 0, 0], ["Sn", "2d", 0, 0.5, 0.5], ["F", "4i", 0.2522, 0, 0.2957], ["F", "8j", 0.0262, 0.2313, 0.8006]], "relaxed_in": "r²SCAN+U (U = 1 eV on Cr)", "starting_structure": "a calculated one from the Alexandria database"}, "values": {"magnetic_order": "antiferromagnetic", "kind_of_order_is_decided_in_this_method": true, "net_moment_μB_per_formula_unit": 0.0, "site_moments_μB": {"Cr": [3.13, -3.13]}, "with_spin_orbit": {"sizes_of_spin_moments_μB": {"Cr": 3.13}}, "without_it_on_the_same_k_points": {"sizes_of_spin_moments_μB": {"Cr": 3.13}}, "list_of_orders": [{"order": "the ground state's order (spins opposed in all of the Cr–Cr pairs at 6.10 Å, none at 6.21 Å and half at 6.32 Å)", "energy_meV_per_magnetic_atom": -1.5}, {"order": "spins opposed in none of the Cr–Cr pairs at 6.10 Å, all at 6.21 Å and none at 6.32 Å", "energy_meV_per_magnetic_atom": -1.4}, {"order": "spins opposed in none of the Cr–Cr pairs at 6.10 Å, all at 6.21 Å and all at 6.32 Å", "energy_meV_per_magnetic_atom": -1.3}, {"order": "spins opposed in all of the Cr–Cr pairs at 6.10 Å, all at 6.21 Å and half at 6.32 Å", "energy_meV_per_magnetic_atom": -0.1}, {"order": "parallel spins", "energy_meV_per_magnetic_atom": 0}]}, "ground_state": {"method": "r²SCAN+U", "program": "dft", "energy_above_hull_meV_per_atom": 160}, "notes_on_the_results": {"notes": ["By their coarse meshes of k-points, the list's energies can be several meV off.", "Spins are opposed in all of the Cr–Cr pairs at 6.10 Å and in none at 6.21 Å. The spins form alternating (110) layers, 5.1 Å apart. With its spins parallel, the net moment is 4.00 μB per formula unit, which counts the spin outside the spheres too.", "This is the lowest state found from six collinear starts. The list's distances and energies, per Cr, are from rougher runs with fewer k-points, on the structure relaxed from parallel spins. With the full k-points, and relaxed only where that promised a gain, this state lies 1.3 meV per Cr below parallel spins. Relaxing this order promised next to no gain, so its structure is the one to which the parallel start relaxed. The list leaves out further states, from +0.5 up.", "The electrons with a U may settle in several states, and this is the lowest that a search found in this cell."]}}